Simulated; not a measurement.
{"formula": "CsBiGeS4", "space_group": "P2_1/c", "property": "the band gap as a Kohn–Sham gap plus an explicit derivative discontinuity", "method": {"name": "the GLLB-SC potential, starting from the crystal as relaxed in r²SCAN+rVV10", "program": "GPAW 26.7.0", "run_in": "GLLB-SC", "in_general": "Kuisma and colleagues' potential (2010) models exact exchange, and jumps when an electron is added. It runs self-consistently on the ground state's structure, in any antiferromagnetic order, without spin–orbit coupling. Against measured gaps (Tran and Blaha's list, 2017), at measured cells, ours err by 0.35 eV without bias for 29 common s–p semiconductors. They average 0.8 eV too high for 19 wide-gap insulators, and 0.9 too low for four copper(I) compounds. GPAW gives the levels and the discontinuity, and our own scripts find the band edges. Any check in JDFTx uses pseudopotentials from an atomic solver of our own, since it can't read GPAW's files."}, "structure": {"cell": {"a": 6.543, "b": 6.847, "c": 18.995, "beta": 111.41}, "sites": [["Cs", "4e", 0.2103, 0.2523, 0.4667], ["Bi", "4e", 0.3166, 0.7054, 0.2766], ["Ge", "4e", 0.1228, 0.2267, 0.6621], ["S", "4e", 0.1471, 0.1689, 0.7806], ["S", "4e", 0.2267, 0.7547, 0.4096], ["S", "4e", 0.3127, 0.5157, 0.1402], ["S", "4e", 0.3007, 0.008, 0.1496]], "relaxed_in": "r²SCAN+rVV10", "starting_structure": "a measured one from the Crystallography Open Database"}, "values": {"band_gap_in_GLLB-SC_in_eV": 3.26, "excess_of_the_least_direct_gap_over_the_band_gap_in_GLLB-SC_in_eV": 0.16}, "notes_on_the_results": {"notes": ["Band gap in GLLB-SC, by GPAW, on the structure that r²SCAN+rVV10 gave: 3.26 eV, indirect, from a point near k = (0.21, 0.17, 0.25) to the zone-boundary point k = (0.5, 0, −1). The least direct gap is 3.42 eV, at the zone-boundary point k = (0.5, 0, −1). Here k is in the reciprocal axes of the conventional cell.", "The Kohn–Sham levels lie 2.27 eV apart, and the derivative discontinuity raises the empty ones by 0.98 eV.", "Band gap in r²SCAN+rVV10 itself, by our DFT code in the ground state: 2.11 eV, indirect, from a point near k = (0.21, 0.17, 0.25) to the zone-boundary point k = (0.5, 0, −1)."]}, "run_times": {"this_calculation": ["GPAW, GLLB-SC ground state and band-edge search (28 atoms, 12 k-points): 36 min on 16 vCPUs (Intel Xeon)."]}}